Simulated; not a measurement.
{"material": "amorphous SiO₂/largely crystalline HfO₂ with an oxide layer of 75% V and 25% Dy", "family": "dipole layers between amorphous silica and largely crystalline hafnia", "design": {"dopant": "V", "codopant": "Dy", "share": 25}, "added_cations_1e14_per_cm2": {"Dy": 1.81, "V": 5.44}, "method": "Learned potentials made this structure. NEP89 quenched the two films, and PET-MAD relaxed them, and then, with every mass set to 25 u, melted the middle of the stack at 5000 K, held it at 3200 K for 4.5 ps, cooled it to 1400 K in 9 ps and then to 100 K, and relaxed it. r²SCAN in our DFT code at 500 eV (PAW, Γ point, dipole correction) then relaxed it for up to 12 steps, towards 0.12 eV/Å. Atoms tagged 0 stayed where the potentials put them, and those tagged 2 moved as one body. The undoped stacks' and crystalline oxides' values were calculated beforehand in our DFT code, with the same PAW files. A threshold shift is the vacuum step of a blank, which is the same stack with a layer of HfO₂, less this stack's. The learned potential is poor for open 4f shells, so it melted Y in place of Dy, and only the DFT relaxation tells the two apart. There Dy is trivalent, with its 4f electrons held in the core, so their levels are left out of the gap.", "check_against_measurements": "This method missed its check: for six elements, differences between mean shifts were 0.32 V off, where 0.25 was allowed and predicting no change gives 0.44. That supports a large change's direction, and not its size. The other quantities are unchecked. Measured with Dy alone, in other stacks: about −0.25 V from a 1 nm cap, of which an unknown share reached the interface (Van Elshocht et al., Journal of Vacuum Science and Technology B 27, 209, 2009). No measured shift was compared for V.", "limits": "There is no silicon channel, gate metal or fixed charge, and the layer was put at the interface by hand. The potentials have no explicit long-range electrostatics. PET-MAD's energies favour large dipoles more than r²SCAN's do, so it probably exaggerates differences between layers. The slab's free faces can set its gap. The melt's height is fixed by an assumed volume for each oxide, which the added thickness mostly repeats.", "note": "This is one small glass. Its step scatters from glass to glass by 0.6 to 1.2 V, depending on the layer, so only the mean of many is a prediction. A state's shares are as our DFT code divides it among the atoms, and another division would give other shares.", "caution": "Some of these results are doubtful; see the notes after them.", "zero_of_the_shifts": "The blank only adds HfO₂ to HfO₂, which should shift nothing, yet its vacuum step lies 0.26 ± 0.05 V from that of the stack with no layer, for an unknown cause. So the zero of these shifts is unsure by about that much, and those from the blank were mostly more negative than the measured ones. This layer's mean shift is negative from the blank and positive from the stack with no layer, so the calculation doesn't show which way it moves a threshold.", "threshold_shift_of_all_cells_V": {"mean": -0.246, "standard_error": 0.07, "cells": 124, "mean_from_the_stack_with_no_layer": 0.017}, "r2SCAN": {"vacuum_step_hafnia_less_silica_eV": -1.089, "slab_gap_eV": 1.708, "highest_filled_state_shares": {"O": 0.95, "Si": 0.0, "Hf": 0.05, "V": 0.0, "Dy": 0.0}, "lowest_empty_state_shares": {"O": 0.25, "Si": 0.01, "Hf": 0.02, "V": 0.71, "Dy": 0.01}, "threshold_shift_V": -0.591, "largest_force_left_eV_per_angstrom": 0.103, "dopants": {"Dy": {"effective_coordination_number": 5.19, "oxygen_bond_angstrom": 2.271, "share_of_its_oxygens_on_Si": 0.55, "share_of_its_oxygens_on_Hf": 0.55}, "V": {"effective_coordination_number": 3.85, "oxygen_bond_angstrom": 1.723, "share_of_its_oxygens_on_Si": 0.21, "share_of_its_oxygens_on_Hf": 0.71}}, "Si_O_Si_bridges": 41, "oxygens_on_one_Si": 14, "O_O_bonds": 0}, "structure_from_the_learned_potentials": {"cell_angstrom": [10.5, 10.5, 30.0], "elements": "O O Si O O Si O Si Si O O O Si O O O O O O O O O O Si O O O O O Si Si O Si Si O O O O Si O O O O Si Si O Si Si Si O O Si Si O Si O O O Si O O O Si O Si O O Si O O O Si O O Hf O O O Hf O Hf O O O O O O Hf O O Hf O O O O O Hf O Hf O Hf O Hf O Hf Hf O Hf Hf Hf O Hf O O Hf O O Hf O Hf O Hf O O O O O O O O Hf Hf O Hf O O O O Hf O Hf O O O O O V O O O Dy O O O V O Dy O O O O O O O V V V O V O", "tags": "10111001000001111011110001100110010111100010001010000010110100100001101012122121121112211211112112221122221222212121212211221221111211122221121211111111111111111111111111", "positions_angstrom": [[6.529, 7.881, 11.282], [4.267, 9.809, 8.806], [2.572, 0.913, 11.38], [7.657, 9.557, 15.544], [1.518, 1.894, 12.029], [1.011, 0.326, 6.759], [6.202, 9.382, 6.885], [8.444, 9.932, 12.577], [4.406, 6.244, 7.227], [1.91, 1.123, 5.657], [3.037, 5.492, 7.618], [6.726, 3.792, 5.198], [10.164, 8.204, 6.646], [1.109, 6.503, 10.013], [9.322, 0.76, 12.805], [5.004, 6.039, 13.122], [8.157, 2.846, 11.63], [7.624, 4.59, 7.616], [2.053, 10.001, 10.626], [9.037, 8.709, 13.402], [3.776, 0.358, 12.348], [3.242, 1.42, 9.958], [8.337, 10.475, 7.876], [10.288, 6.881, 9.187], [7.386, 8.302, 8.924], [2.035, 4.111, 9.418], [8.42, 9.542, 11.0], [5.408, 3.419, 7.479], [9.9, 5.67, 8.181], [1.575, 7.138, 14.984], [5.741, 6.212, 14.534], [10.489, 1.35, 7.464], [3.357, 1.663, 6.184], [1.886, 5.217, 10.618], [8.288, 2.269, 6.544], [10.078, 3.124, 13.426], [3.199, 5.905, 11.307], [2.117, 3.33, 14.149], [7.874, 8.074, 10.452], [9.252, 4.658, 5.694], [2.946, 2.609, 7.465], [0.332, 9.541, 6.033], [3.674, 8.309, 12.618], [2.288, 4.052, 7.793], [7.985, 3.82, 6.226], [8.599, 2.178, 9.18], [7.392, 2.383, 10.28], [4.647, 9.438, 7.265], [2.822, 10.488, 9.253], [0.233, 6.815, 6.011], [1.908, 10.267, 7.983], [6.268, 4.406, 8.469], [8.918, 1.454, 7.782], [4.84, 5.424, 5.861], [1.106, 3.245, 12.892], [10.433, 8.205, 8.26], [1.132, 4.467, 11.835], [6.52, 3.724, 9.879], [7.622, 9.087, 7.539], [9.115, 7.042, 10.315], [4.16, 0.255, 6.412], [5.475, 5.844, 8.436], [8.763, 2.284, 13.001], [4.175, 7.852, 7.018], [10.364, 5.351, 6.649], [8.543, 8.26, 6.486], [1.026, 4.237, 6.792], [3.555, 6.657, 12.701], [5.44, 4.907, 15.452], [4.233, 2.712, 5.268], [6.447, 1.107, 10.429], [5.255, 3.833, 5.883], [7.986, 3.793, 20.375], [6.685, 0.724, 24.742], [6.446, 2.458, 20.549], [6.688, 4.223, 24.752], [1.433, 0.722, 24.743], [8.122, 1.187, 20.993], [2.729, 9.464, 24.374], [6.502, 8.049, 17.247], [6.78, 5.718, 20.615], [9.455, 2.471, 22.983], [5.474, 0.711, 21.199], [0.284, 0.683, 21.075], [5.658, 10.429, 16.869], [9.126, 7.723, 24.795], [6.733, 5.97, 22.79], [2.451, 2.097, 15.701], [1.562, 2.58, 19.236], [6.73, 9.473, 22.785], [1.352, 9.445, 20.662], [2.384, 0.599, 14.403], [5.626, 9.312, 19.344], [8.3, 6.794, 19.789], [6.734, 2.48, 22.788], [2.449, 6.329, 13.87], [1.235, 5.981, 20.652], [1.481, 5.968, 22.79], [2.732, 2.467, 24.376], [6.685, 7.724, 24.744], [7.044, 9.949, 20.732], [6.086, 3.4, 17.614], [7.981, 9.47, 24.369], [4.201, 9.466, 22.983], [0.067, 0.721, 23.269], [7.982, 2.469, 24.373], [2.67, 7.484, 20.454], [7.982, 5.97, 24.375], [2.73, 5.965, 24.378], [0.067, 7.72, 23.269], [3.875, 7.717, 24.8], [4.487, 0.428, 18.664], [3.88, 4.216, 24.802], [6.654, 0.955, 18.959], [5.316, 7.718, 23.273], [0.496, 2.205, 16.164], [4.204, 5.968, 22.99], [7.609, 9.973, 17.648], [1.433, 7.717, 24.746], [0.07, 4.221, 23.273], [0.153, 4.231, 21.126], [8.729, 7.776, 15.083], [9.126, 0.718, 24.794], [9.453, 9.472, 22.977], [2.778, 4.838, 19.79], [3.874, 0.712, 24.796], [1.484, 2.477, 22.789], [5.536, 4.183, 21.173], [0.197, 7.723, 21.186], [3.926, 8.492, 17.607], [4.473, 7.65, 19.613], [5.321, 4.22, 23.277], [9.083, 7.828, 17.25], [9.72, 2.464, 20.553], [4.912, 2.145, 15.449], [4.206, 2.47, 22.989], [1.48, 9.468, 22.786], [9.129, 4.218, 24.796], [5.315, 0.718, 23.27], [8.414, 9.315, 19.374], [6.59, 0.748, 14.933], [1.437, 4.22, 24.751], [0.473, 8.894, 18.943], [9.454, 5.97, 22.986], [9.554, 2.176, 18.571], [5.74, 7.602, 21.189], [9.551, 7.592, 18.891], [7.305, 6.529, 14.572], [4.722, 9.862, 14.712], [10.492, 6.936, 14.779], [1.742, 9.236, 17.229], [3.299, 3.557, 17.123], [2.063, 8.741, 14.698], [4.31, 2.339, 19.437], [9.645, 1.54, 17.007], [6.881, 10.315, 13.062], [5.596, 9.852, 11.236], [1.867, 7.161, 16.552], [5.474, 6.053, 19.156], [9.946, 10.398, 17.123], [4.882, 7.4, 15.267], [7.586, 2.247, 14.114], [7.95, 1.364, 16.531], [2.97, 10.003, 19.629], [2.938, 3.367, 18.991], [3.292, 9.737, 13.835], [5.026, 3.571, 16.448], [0.18, 6.305, 18.93], [5.197, 8.63, 16.458], [3.0, 0.695, 17.174]]}, "structure_after_r2SCAN": {"cell_angstrom": [10.5, 10.5, 30.0], "elements": "O O Si O O Si O Si Si O O O Si O O O O O O O O O O Si O O O O O Si Si O Si Si O O O O Si O O O O Si Si O Si Si Si O O Si Si O Si O O O Si O O O Si O Si O O Si O O O Si O O Hf O O O Hf O Hf O O O O O O Hf O O Hf O O O O O Hf O Hf O Hf O Hf O Hf Hf O Hf Hf Hf O Hf O O Hf O O Hf O Hf O Hf O O O O O O O O Hf Hf O Hf O O O O Hf O Hf O O O O O V O O O Dy O O O V O Dy O O O O O O O V V V O V O", "tags": "10111001000001111011110001100110010111100010001010000010110100100001101012122121121112211211112112221122221222212121212211221221111211122221121211111111111111111111111111", "positions_angstrom": [[6.601, 7.856, 11.308], [4.267, 9.809, 8.806], [2.688, 0.88, 11.39], [7.877, 9.277, 15.5], [1.671, 1.873, 12.067], [1.011, 0.326, 6.759], [6.202, 9.382, 6.885], [8.661, 9.897, 12.494], [4.406, 6.244, 7.227], [1.91, 1.123, 5.657], [3.037, 5.492, 7.618], [6.726, 3.792, 5.198], [10.164, 8.204, 6.646], [1.106, 6.483, 10.028], [9.494, 0.764, 12.628], [5.246, 5.94, 12.914], [8.23, 2.895, 11.662], [7.624, 4.59, 7.616], [2.096, 9.998, 10.64], [9.332, 8.709, 13.316], [3.921, 0.294, 12.295], [3.282, 1.412, 9.942], [8.337, 10.475, 7.876], [10.288, 6.881, 9.187], [7.386, 8.302, 8.924], [2.038, 4.106, 9.416], [8.505, 9.497, 10.933], [5.408, 3.419, 7.479], [9.9, 5.67, 8.181], [1.875, 6.983, 14.937], [6.068, 6.049, 14.288], [10.489, 1.35, 7.464], [3.357, 1.663, 6.184], [1.948, 5.222, 10.611], [8.288, 2.269, 6.544], [10.234, 3.1, 13.416], [3.308, 5.93, 11.189], [2.287, 3.234, 14.202], [7.906, 8.038, 10.432], [9.252, 4.658, 5.694], [2.946, 2.609, 7.465], [0.332, 9.541, 6.033], [3.867, 8.244, 12.561], [2.288, 4.052, 7.793], [7.985, 3.82, 6.226], [8.599, 2.178, 9.18], [7.446, 2.427, 10.319], [4.647, 9.438, 7.265], [2.832, 10.485, 9.252], [0.233, 6.815, 6.011], [1.908, 10.267, 7.983], [6.268, 4.406, 8.469], [8.918, 1.454, 7.782], [4.84, 5.424, 5.861], [1.281, 3.216, 12.934], [10.433, 8.205, 8.26], [1.329, 4.461, 11.898], [6.548, 3.741, 9.887], [7.622, 9.087, 7.539], [9.12, 6.99, 10.309], [4.16, 0.255, 6.412], [5.475, 5.844, 8.436], [8.926, 2.26, 12.969], [4.175, 7.852, 7.018], [10.364, 5.351, 6.649], [8.543, 8.26, 6.486], [1.026, 4.237, 6.792], [3.785, 6.589, 12.592], [5.803, 4.696, 15.155], [4.233, 2.712, 5.268], [6.522, 1.145, 10.511], [5.255, 3.833, 5.883], [8.244, 3.348, 20.324], [6.96, 0.299, 24.691], [6.692, 2.031, 20.53], [6.963, 3.799, 24.701], [1.709, 0.297, 24.692], [8.349, 0.723, 20.968], [3.005, 9.04, 24.323], [6.773, 7.775, 17.255], [7.05, 5.305, 20.541], [9.73, 2.047, 22.932], [5.696, 0.311, 21.148], [0.536, 0.281, 21.032], [5.937, 10.162, 16.834], [9.402, 7.299, 24.744], [7.008, 5.546, 22.74], [2.744, 1.941, 15.676], [2.091, 2.351, 18.897], [7.005, 9.049, 22.734], [1.582, 9.029, 20.594], [2.591, 0.48, 14.355], [5.699, 8.956, 19.363], [8.563, 6.328, 19.651], [7.009, 2.056, 22.738], [2.773, 6.209, 13.823], [1.485, 5.57, 20.586], [1.757, 5.543, 22.74], [3.007, 2.043, 24.325], [6.961, 7.3, 24.693], [7.228, 9.498, 20.663], [6.561, 3.182, 17.302], [8.256, 9.046, 24.318], [4.477, 9.042, 22.932], [0.343, 0.297, 23.218], [8.258, 2.045, 24.322], [2.917, 7.171, 20.367], [8.257, 5.546, 24.325], [3.006, 5.541, 24.327], [0.342, 7.296, 23.219], [4.15, 7.293, 24.75], [4.697, 0.1, 18.582], [4.155, 3.791, 24.752], [6.94, 0.524, 18.919], [5.591, 7.293, 23.222], [0.784, 1.958, 16.165], [4.48, 5.544, 22.939], [7.918, 9.681, 17.594], [1.709, 7.293, 24.695], [0.346, 3.796, 23.222], [0.441, 3.805, 21.056], [9.016, 7.607, 14.904], [9.402, 0.294, 24.743], [9.728, 9.047, 22.926], [3.135, 4.6, 19.726], [4.15, 0.288, 24.745], [1.76, 2.053, 22.738], [5.805, 3.777, 21.124], [0.467, 7.288, 21.139], [4.208, 8.176, 17.488], [4.727, 7.2, 19.508], [5.596, 3.796, 23.226], [9.357, 7.432, 17.109], [9.909, 2.033, 20.589], [5.19, 1.923, 15.297], [4.482, 2.046, 22.938], [1.755, 9.044, 22.736], [9.405, 3.794, 24.745], [5.591, 0.294, 23.22], [8.584, 8.86, 19.289], [6.856, 0.566, 14.922], [1.712, 3.796, 24.7], [0.646, 8.494, 18.898], [9.73, 5.546, 22.936], [9.939, 1.728, 18.597], [6.015, 7.171, 21.094], [9.8, 7.162, 18.75], [7.636, 6.367, 14.274], [4.98, 9.719, 14.638], [10.804, 6.841, 14.619], [2.011, 8.993, 17.258], [3.756, 3.421, 16.99], [2.392, 8.592, 14.746], [4.744, 2.047, 19.289], [9.983, 1.221, 16.988], [7.116, 10.223, 13.052], [5.732, 9.85, 11.265], [2.095, 6.925, 16.513], [5.765, 5.616, 19.058], [10.281, 10.062, 17.013], [5.28, 7.217, 15.128], [7.833, 2.103, 14.153], [8.293, 1.076, 16.514], [3.024, 9.727, 19.377], [3.436, 3.185, 18.835], [3.518, 9.621, 13.817], [5.433, 3.39, 16.215], [0.465, 5.905, 18.839], [5.517, 8.38, 16.397], [3.318, 0.457, 17.048]]}, "notes_on_the_results": {"known_limit": "Where our DFT code holds a lanthanide's 4f shell in the core, it uses pslibrary's PAW files with an added f projector. That projector was set by agreement with VASP, so a repeat in VASP isn't wholly independent. "}, "run_times": ["melt and quench of 2 cells with the learned potential PET-MAD, 64 runs (170 atoms): 2,067 to 5,485 s each on 4 vCPUs (AMD EPYC, Intel Xeon).", "r²SCAN relaxation in our DFT code, 127 runs (170 atoms): 118 to 1,572 s each on 16 vCPUs (AMD EPYC, Intel Xeon).", "HSE06 single point in our DFT code, 4 runs (170 atoms): 917 to 1,765 s each on 16 vCPUs (AMD EPYC, Intel Xeon)."]}